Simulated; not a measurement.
{"step": "dmap* → CH3N(CH3)CH2C(CH3)O* + H*", "abbreviations": {"dmap": "1-dimethylamino-2-propoxide, C5H12NO"}, "face": "NiSi(010)", "about": "Part of a network of reactions for the thermal atomic layer deposition of NiSi on itself. The slab was cut from the crystal at rev-vdW-DF2's lattice (a = 5.156, b = 3.364, c = 5.600 Å), and is 6.7 Å thick, with its lowest 40% of atoms held and Ni and Si outermost. In rev-vdW-DF2 its surface energy is 16% above that of the lowest face that was tried, (111), at chemical potentials midway between those of the film's equilibria with its two neighbouring solids. In rev-vdW-DF2's tests of this slab with Cl, CO and an adatom, a finer k-mesh than the energies' moved an energy of adsorption by up to 0.01 eV (0.9%), a wider cell (where the site was the same) by 0.05 eV (3.9%), and more held layers by 0.03 eV (2.3%), where the percentages are of those energies' mean size. Large adsorbates in the wide cell also shift the top atoms sideways, by up to 0.5 Å, which those tests don't cover. ", "method": "Plane-wave PAW DFT in our DFT code. rev-vdW-DF2 made the structures and vibrations, from starts that learned potentials proposed, and r²SCAN+rVV10, optB88-vdW and RPBE are single points on those structures. optB88-vdW is close kin to rev-vdW-DF2, so their agreement shows little, and RPBE has no dispersion, so it binds large fragments too weakly. A star marks what is adsorbed. Each fragment is alone in its cell on a clean face, where a film that grows is crowded and rough. Energies are electronic, with no zero-point energy unless they say so. The slab is Ni40Si40, with its lowest 32 atoms held, in a cell of 1.16 nm² by 25 Å, with a dipole correction. Its k-mesh is 2×2 shifted for structures and 3×3 shifted for energies, which are extrapolated from a Gaussian smearing of 0.2 eV. Each energy had a search for lower electronic states. rev-vdW-DF2's also tested for a magnet, and the other methods have spin only where it found one. Wavenumbers are with the slab held still, so by the reduced mass the stretch of a bond to one of its atoms is too low, by up to about half where that atom is much the lighter. Reactants and products are each at their lowest found, and apart, from runs that aren't among those timed here. Atoms count as bonded within 1.22 times the sum of their covalent radii plus 0.1 Å, and hollows of different stacking aren't told apart.", "search": "The learned potential PET-MAD began 18 scans and 40 guesses with the bonds half made, and refined the lowest, which it also tried at 24 other places. Another learned potential climbed from 32 copies of the lowest tops. DFT tried 2 of the lowest paths, and a lower one may exist. Moves between sites and conformers are taken to be faster than the step. One calculator jumped between all these structures, which is the likely cause of any warning on its trajectory's energy.", "known_errors": ["Against 15 barriers of small molecules on Ru, Rh, Ir and NiAl, derived from measurements (three are those of functionals that match molecular beams, one of them RPBE), the mean absolute error was 0.41 eV (46% of the mean size) in rev-vdW-DF2, 0.50 (55%) in r²SCAN+rVV10, 0.35 (39%) in optB88-vdW and 0.16 (18%) in RPBE. On average rev-vdW-DF2 put the 7 from the gas 0.56 eV (77%) too low, the 5 splittings on the surface 0.29 eV (31%) too low and the 3 recombinations 0.28 eV (22%) too high. In rev-vdW-DF2, 29 differences between them of over 0.2 eV (0.87 on average) were 58% off, and 86% had the right sign. So rev-vdW-DF2 missed our pass mark (0.2 eV and 25%, with differences under 50% off and 85% right in sign). RPBE met it. Trends between faces are barely tested. No measured case had a halogen, a precursor or a large ligand, or was on Mo or a silicide.", "A random 162 steps were searched again on PET-MAD alone, about three times as hard and from another seed. In rev-vdW-DF2 its top was over 0.1 eV lower (about 14% of a typical barrier) in 24, and that much higher in 11. Only 10 of the lower ones were converged saddles that lead to the products, and those were at most 0.5 eV lower.", "As a test of the program alone, VASP made r²SCAN+rVV10 single points on the same structures for 1099 steps of smaller fragments without spin. Its barriers differed from our DFT code's by a mean 0.004 eV (0.6% of their mean size), and by at most 0.03."], "outcome": "The top is a saddle that was converged on DFT's forces, with a negative curvature along its mode. DFT relaxations from its two sides gave the structures before and after it. Those could stop at 0.05 eV/Å, so either may be a shelf and no true minimum.", "top_above_the_reactants_eV": {"rev-vdW-DF2": 1.04, "r²SCAN+rVV10": 1.08, "optB88-vdW": 1.14, "RPBE": 1.28, "range": "0.24 eV, 21% of their mean size (0.10 eV without RPBE)"}, "reaction_energy_eV": {"rev-vdW-DF2": -0.28, "r²SCAN+rVV10": -0.41, "optB88-vdW": -0.26, "RPBE": -0.15, "range": "0.26 eV, 95% of their mean size (0.15 eV without RPBE)", "signs": "agree"}, "rates": {"about": "By transition-state theory, at kT/h over the highest in free energy of the top and the two sides, with no tunnelling, diffusion or count of equivalent paths. Where two fragments meet, a constant is per site, and is to be multiplied by both coverages. The adsorbate's atoms vibrate harmonically on a rigid slab, with imaginary modes and those under 50 cm⁻¹ raised to that, which understates the entropy of what is loosely bound.", "°C": [200, 300, 400], "forward": {"rev-vdW-DF2_zero_point_change_to_the_top_eV": -0.18, "rev-vdW-DF2_prefactor_over_the_top_at_300_°C_per_s": "2.7e+12", "log10_rate_constant_per_s": {"rev-vdW-DF2": [3.2, 4.9, 6.1], "r²SCAN+rVV10": [2.7, 4.5, 5.7], "optB88-vdW": [2.1, 4.0, 5.3], "RPBE": [0.6, 2.7, 4.2], "range": [2.6, 2.2, 1.9], "range_without_RPBE": [1.1, 0.9, 0.8]}}, "backward": {"rev-vdW-DF2_zero_point_change_to_the_top_eV": -0.05, "rev-vdW-DF2_prefactor_over_the_top_at_300_°C_per_s": "1.1e+13", "log10_rate_constant_per_s": {"rev-vdW-DF2": [-0.6, 1.9, 3.6], "r²SCAN+rVV10": [-2.5, 0.3, 2.2], "optB88-vdW": [-1.4, 1.1, 2.9], "RPBE": [-1.7, 0.9, 2.8], "range": [1.9, 1.6, 1.4], "range_without_RPBE": [1.9, 1.6, 1.4]}}}, "in_rev-vdW-DF2": {"apart": {"dmap*": "O to 1 Si; N to 1 Si", "CH3N(CH3)CH2C(CH3)O*": "C to 1 Si; O to 1 Si; N to 1 Ni", "H*": "H to 1 Si"}, "along_the_path": {"before": {"eV_against_the_top_on_the_structures_mesh": -0.99, "parting_C5–H6_Å": 1.12, "bonded": "O to 1 Si; N to 1 Si"}, "top": {"eV_against_the_top_on_the_structures_mesh": 0.0, "parting_C5–H6_Å": 1.68, "bonded": "C to 1 Ni; H to 2 Ni; O to 1 Si; N to 1 Si"}, "after": {"eV_against_the_top_on_the_structures_mesh": -0.07, "parting_C5–H6_Å": 2.03, "bonded": "C to 1 Ni; H to 2 Ni; O to 1 Si; N to 1 Si"}}, "at_the_top": {"bonds_to_the_slab_Å": {"C5–Ni(s)": [2.28], "H6–Ni(s)": [1.56, 1.77], "O7–Si(s)": [1.69], "N11–Si(s)": [2.08]}, "own_bonds_Å": {"C1–C5": 1.53, "C5–O7": 1.41, "C5–C8": 1.53, "C8–N11": 1.49, "N11–C12": 1.49, "N11–C16": 1.5}, "bader_charge_e": -1.05, "bader_charges_e": {"C1": 0.02, "C5": 0.38, "O7": -1.35, "C8": 0.29, "N11": -1.1, "C12": 0.26, "C16": 0.25}, "work_function_eV": {"clean": 5.01, "with_it": 3.8}, "d_band_centre_of_the_bonded_atoms_when_clean_eV": -1.77, "largest_move_of_a_slab_atom_Å": 0.24, "wavenumbers_cm-1": "530i 81 123 145 166 191 201 234 258 277 281 314 335 344 424 464 510 563 577 657 819 842 913 932 969 987 1025 1048 1071 1123 1140 1166 1205 1271 1331 1351 1375 1395 1411 1418 1418 1432 1435 1440 1445 1623 2861 2913 2919 2929 2989 2990 3000 3003 3015 3019 3081", "structure_Å": "C1 0.00 0.00 2.96; H2 -1.05 -0.16 3.25; H3 0.64 -0.05 3.86; H4 0.09 1.01 2.54; C5 0.45 -1.07 1.96; H6 -0.48 -0.21 0.85; O7 1.79 -0.81 1.59; C8 0.32 -2.40 2.69; H9 -0.75 -2.65 2.77; H10 0.72 -2.31 3.72; N11 1.02 -3.55 2.06; C12 0.42 -4.82 2.57; H13 -0.64 -4.87 2.26; H14 0.50 -4.83 3.67; H15 0.96 -5.68 2.15; C16 2.46 -3.55 2.49; H17 2.49 -3.61 3.59; H18 2.96 -4.43 2.07; H19 2.96 -2.64 2.16; Ni(s) -0.84 -1.55 0.14; Ni(s) -1.45 0.93 -0.11; Si(s) 2.60 -0.70 0.11; Si(s) 0.55 -3.35 0.04"}}, "run_times": ["a search for a fragment's poses with the learned potential PET-MAD (99 atoms): 910 s on 16 vCPUs (AMD EPYC).", "a search for a step's saddles with the learned potential PET-MAD (99 atoms): 1,617 s on 16 vCPUs (Intel Xeon).", "rev-vdW-DF2 search for a saddle and its ends in our DFT code, with the learned potential PET-MAD choosing the steps (99 atoms): 913 s on 16 vCPUs (AMD EPYC).", "rev-vdW-DF2 relaxation of a slab in our DFT code (80 atoms): 40 s on 16 vCPUs (Intel Xeon).", "rev-vdW-DF2 single point on a slab in our DFT code, with a search for lower electronic states, 3 runs (80 to 99 atoms): 38 to 545 s each on 16 vCPUs (AMD EPYC, Intel Xeon).", "r²SCAN+rVV10 single point on a slab in our DFT code, with a search for lower electronic states, 2 runs (80 to 99 atoms): 250 to 477 s each on 16 vCPUs (Intel Xeon).", "optB88-vdW single point on a slab in our DFT code, with a search for lower electronic states, 2 runs (80 to 99 atoms): 35 to 61 s each on 16 vCPUs (AMD EPYC).", "RPBE single point on a slab in our DFT code, with a search for lower electronic states, 2 runs (80 to 99 atoms): 28 to 51 s each on 16 vCPUs (AMD EPYC).", "searches for saddles and their ends with a learned potential, and not DFT (99 atoms): 23 s on one shared H100.", "rev-vdW-DF2 force constants of an adsorbate by finite differences in our DFT code, 4 runs (99 atoms): 363 to 1,051 s each on 16 vCPUs (AMD EPYC, Intel Xeon)."]}